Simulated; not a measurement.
{"formula": "NaPuH2Br8", "space_group": "P-1", "property": "electric field gradients and quadrupole couplings", "method": {"name": "r²SCAN+rVV10", "program": "dft", "known_error": "In our tests on 74 crystals, none a known magnet or with a U, 83 quadrupole couplings lay typically 10% from the measured ones, but small ones can be far off, and in four salts with nearly degenerate d orbitals Fe's Mössbauer splittings were mostly 1.6 to 3 times too large."}, "notes": ["The gradients are for atoms at rest. Vzz is the tensor's principal value of largest size. A coupling is the size of eQVzz/h, for the isotope's tabulated quadrupole moment Q (Stone, IAEA, INDC(NDS)-0833, 2021). A site's number counts its element's sites in the structure's order.", "Spin–orbit coupling is left out, which can move the gradients at and beside Pu. In our tests it moved some heavy elements' by next to nothing, and Bi's in Bi₂Se₃ by over half.", "The gradients are those of the magnetic state, whose order, uneven filling of the orbitals or slight distortion can give a site a gradient or an asymmetry that the structure's symmetry forbids. Where it makes a site's atoms differ, the largest is given. An NQR line leaves out the hyperfine field of that order, which would split it.", "Our tests had no ²H.", "The remaining notes are on the crystal's structure and ground state.", "A partly filled 5f shell has several states in r²SCAN, and a calculation can end in one that is up to 0.1 eV per atom above the lowest, with another gap and another ranking of the magnetic orders.", "r²SCAN puts the filled 5f levels of plutonium too high and the empty ones too low, so the real gap may be much wider than r²SCAN's, as it was by 1.5 to 2 eV in our tests of three dioxides.", "r²SCAN+rVV10 can choose the wrong magnetic order, or give one to a crystal that really has none."], "caution": "The crystal's structure or ground state is in some doubt; see the notes after the results.", "values": {"sites": {"Na": {"Vzz_1e21_V_per_m2": -0.129, "asymmetry": 0.69, "isotope": "23Na", "quadrupole_coupling_size_MHz": 0.324, "highest_NQR_line_MHz": 0.174}, "Pu": {"Vzz_1e21_V_per_m2": null}, "H": {"Vzz_1e21_V_per_m2": 1.77, "asymmetry": 0.02, "isotope": "2H", "quadrupole_coupling_size_MHz": 0.123, "highest_NQR_line_MHz": 0.093}, "Br1": {"Vzz_1e21_V_per_m2": 18.0, "asymmetry": 0.29, "Vzz_axis": "towards a neighbouring Pu", "isotope": "79Br", "quadrupole_coupling_size_MHz": 134, "highest_NQR_line_MHz": 68.0}, "Br2": {"Vzz_1e21_V_per_m2": 18.4, "asymmetry": 0.36, "Vzz_axis": "towards a neighbouring Pu", "isotope": "79Br", "quadrupole_coupling_size_MHz": 138, "highest_NQR_line_MHz": 70.3}, "Br3": {"Vzz_1e21_V_per_m2": 18.1, "asymmetry": 0.29, "Vzz_axis": "towards a neighbouring Pu", "isotope": "79Br", "quadrupole_coupling_size_MHz": 135, "highest_NQR_line_MHz": 68.5}, "Br4": {"Vzz_1e21_V_per_m2": 64.0, "asymmetry": 0.11, "Vzz_axis": "along c (towards a neighbouring H)", "isotope": "79Br", "quadrupole_coupling_size_MHz": 478, "highest_NQR_line_MHz": 239}}}, "structure": {"cell": {"a": 6.472, "b": 6.731, "c": 8.119, "alpha": 89.64, "beta": 89.58, "gamma": 85.15}, "sites": [["Na", "1a", 0, 0, 0], ["Pu", "1b", 0, 0, 0.5], ["H", "2i", 0.2628, 0.3353, 0.1831], ["Br", "2i", 0.2448, 0.8165, 0.268], ["Br", "2i", 0.2385, 0.304, 0.494], ["Br", "2i", 0.2436, 0.8179, 0.732], ["Br", "2i", 0.2734, 0.3277, 0.0058]], "relaxed_in": "r²SCAN+rVV10", "starting_structure": "a calculated one from the Alexandria database"}, "ground_state": {"method": "r²SCAN+rVV10", "program": "dft", "energy_above_hull_meV_per_atom": 48, "magnetic_order": "antiferromagnetic"}, "notes_on_the_results": {"notes": ["In 10²¹ V/m², Vzz comes out as +3.7 (asymmetry 0.48) at Pu. That isn't given as a value, since the f shell may be partly filled, and this calculation can't be relied on for which of its orbitals are filled.", "By Löwdin's projections, Br2's p orbital along the axis of Vzz holds 1.61 electrons, and the two across it 1.79 each on average; Br3's p orbital along the axis of Vzz holds 1.63 electrons, and the two across it 1.81 each on average; Br4's p orbital along the axis of Vzz holds 1.32 electrons, and the two across it 1.96 each on average. These counts move charge from anions to cations, so they compare only between sites with like neighbours, and to about 0.03 electron. In our tests such counts followed large changes of a gradient, but not always those of about 10%.", "The remaining notes are on the crystal's structure and ground state.", "The ground state's moments on plutonium are the spins alone, without the orbital moments that spin–orbit coupling brings. The real moments on plutonium, and their order, may be quite different, or they may vanish."]}, "run_times": {"this_property": ["r²SCAN+rVV10 single point with electric field gradients (24 atoms, 54 k-points, spin-polarised): 8.5 min on 16 vCPUs (Intel Xeon).", "r²SCAN+rVV10 single point (24 atoms, 54 k-points, spin-polarised): 8.8 min on 16 vCPUs (Intel Xeon).", "Together these used 4.6 vCPU-hours."]}}